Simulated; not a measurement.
{"formula": "Hf3RhPd2Ga3", "space_group": "P-6", "property": "electric field gradients and quadrupole couplings", "method": {"name": "r²SCAN", "program": "our DFT code", "known_error": "In our tests on 74 crystals, 83 quadrupole couplings of various elements lay typically 10% from the measured ones, and within 25% four times in five, though small ones can be far off."}, "notes": ["The gradients are for atoms at rest. Vzz is the tensor's principal value of largest size. A coupling is the size of eQVzz/h, for the isotope's tabulated quadrupole moment Q (Stone, IAEA, INDC(NDS)-0833, 2021). A site's number counts its element's sites in the structure's order.", "Spin–orbit coupling is left out, which can move the gradients at and beside Hf. In our tests it moved some heavy elements' by next to nothing, and Bi's in Bi₂Se₃ by over half."], "caution": "Some of these results are doubtful; see the notes after them.", "structure": {"cell": {"a": 7.235, "c": 3.349}, "sites": [["Hf", "3j", 0.3238, 0.0564, 0], ["Rh", "1b", 0, 0, 0.5], ["Pd", "1c", "1/3", "2/3", 0], ["Pd", "1f", "2/3", "1/3", 0.5], ["Ga", "3k", 0.0595, 0.6629, 0.5]], "relaxed_in": "r²SCAN", "starting_structure": "a guess, made by putting other elements into another crystal's structure, and relaxing or resizing it with learned potentials"}, "values": {"sites": {"Hf": {"Vzz_1e21_V_per_m2": 9.54, "asymmetry": 0.18, "isotope": "177Hf", "quadrupole_coupling_size_MHz": 778, "highest_NQR_line_MHz": 166}, "Rh": {"Vzz_1e21_V_per_m2": 14.8, "asymmetry": 0.0}, "Pd1": {"Vzz_1e21_V_per_m2": 8.51, "asymmetry": 0.0, "isotope": "105Pd", "quadrupole_coupling_size_MHz": 136, "highest_NQR_line_MHz": 40.7}, "Pd2": {"Vzz_1e21_V_per_m2": 12.3, "asymmetry": 0.0, "isotope": "105Pd", "quadrupole_coupling_size_MHz": 196, "highest_NQR_line_MHz": 58.7}, "Ga": {"Vzz_1e21_V_per_m2": 4.3, "asymmetry": 0.72, "Vzz_axis": "along c", "isotope": "69Ga", "quadrupole_coupling_size_MHz": 17.8, "highest_NQR_line_MHz": 9.62}}}, "ground_state": {"method": "r²SCAN", "program": "our DFT code", "energy_above_hull_meV_per_atom": 0, "magnetic_order": "none"}, "notes_on_the_results": {"notes": ["By Löwdin's projections, Ga's p orbital along the axis of Vzz holds 0.78 electrons, and the two across it 0.89 each on average. These counts move charge from anions to cations, so they compare only between sites with like neighbours, and to about 0.03 electron. In our tests an imbalance of under 0.2 electron followed the gradient poorly.", "The gradient at Pd1 and Pd2 is what is left of large parts that cancel. In our repeats of gradients over 0.3 × 10²¹ V/m² that passed our other checks, our DFT code's and VASP's sizes differed by over a quarter at 3 of 36 sites of Pd and 12 of 55 of Pt.", "At Hf, Rh, Pd1 and Pd2, a coarser mesh of k-points may change the gradient by up to a quarter, or by 0.04 × 10²¹ V/m² where it is small."]}, "run_times": {"this_property": ["Our DFT code, r²SCAN single point with electric field gradients, 2 runs (9 atoms): 20 s (1,425 k-points) and 45 s (3,456 k-points) on 16 vCPUs (AMD EPYC).", "Our DFT code, r²SCAN single point (9 atoms, 735 k-points): 59 s on 4 vCPUs (AMD EPYC).", "Together these used 21 vCPU-minutes."]}}